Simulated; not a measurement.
{"material": "amorphous Sn₄₁Al₂₆In₁₈Zn₁₅ oxide", "nominal_atomic_percent": {"Al": 9.89, "In": 6.84, "O": 61.98, "Sn": 15.59, "Zn": 5.7}, "how_its_cells_were_made": "The learned potential PET-MAD-S 1.6 cooled 6 melts of about 100 atoms (starting temperature 3400 to 3900 K) at 75 to 87 K/ps, with its pressure corrected to DFT's, to 45% of their starting temperature, and then to 300 K in a few ps. VASP, in r²SCAN+rVV10 without spin, then relaxed each glass's atoms and volume at 0 K. Springs kept the hot anions from pairing. So fast a quench leaves more disorder than a real glass has, and the composition may really crystallise or unmix.", "cell": "Number 3 of 6. One cell's values scatter about the glass's.", "atoms_in_the_cell": {"Al": 10, "In": 6, "O": 62, "Sn": 16, "Zn": 6}, "structure": {"method": "A learned potential's quench, last relaxed in r²SCAN+rVV10 by our DFT code.", "cubic_cell_side_angstrom": 10.66, "positions_angstrom": {"Al": [[7.76, 9.36, 2.08], [8.46, 6.93, 1.19], [9.75, 9.44, 9.87], [1.01, 7.51, 6.47], [0.14, 9.17, 4.52], [3.16, 4.2, 9.67], [3.14, 7.39, 4.66], [5.57, 0.86, 2.05], [1.02, 4.58, 1.04], [7.88, 8.08, 4.73]], "In": [[6.1, 5.96, 9.32], [7.37, 1.35, 10.18], [8.51, 3.47, 7.18], [3.33, 0.46, 5.56], [8.4, 3.95, 3.06], [3.07, 9.42, 2.68]], "O": [[8.93, 0.03, 2.33], [2.03, 3.34, 0.09], [2.33, 5.24, 8.44], [3.49, 9.26, 4.72], [3.68, 5.6, 4.82], [7.91, 3.04, 9.14], [0.0, 5.73, 0.08], [1.8, 4.03, 5.52], [9.8, 4.35, 4.62], [6.82, 6.7, 4.61], [1.19, 0.48, 0.85], [5.75, 8.1, 9.19], [1.09, 9.71, 3.16], [3.85, 7.43, 3.0], [5.33, 4.09, 6.34], [3.53, 8.97, 0.68], [9.52, 2.16, 3.44], [2.79, 7.36, 6.47], [10.32, 6.41, 6.04], [4.76, 6.21, 7.6], [9.74, 4.83, 8.37], [2.55, 5.72, 0.27], [6.28, 4.04, 3.37], [0.32, 7.42, 8.15], [1.39, 1.06, 5.73], [9.73, 10.57, 5.04], [7.43, 5.57, 7.55], [10.14, 2.3, 6.67], [3.86, 0.66, 2.36], [5.08, 1.23, 6.46], [7.69, 3.73, 1.07], [3.29, 10.27, 7.85], [9.13, 0.39, 10.42], [0.64, 9.19, 6.22], [6.01, 0.17, 9.06], [3.81, 2.46, 4.55], [6.4, 10.2, 1.26], [5.42, 5.97, 1.25], [8.21, 8.15, 6.46], [4.94, 4.32, 9.99], [9.53, 8.0, 3.97], [0.71, 8.64, 10.58], [1.34, 7.41, 4.48], [3.47, 3.04, 8.21], [2.79, 8.1, 9.13], [3.41, 0.91, 10.16], [5.74, 2.01, 0.75], [6.36, 1.33, 3.52], [3.8, 3.52, 2.0], [9.09, 8.59, 0.88], [0.39, 10.36, 8.77], [7.64, 2.44, 5.5], [1.33, 5.19, 2.73], [7.32, 9.55, 3.94], [7.16, 7.71, 2.07], [1.55, 2.54, 3.06], [8.45, 0.25, 7.53], [7.95, 6.06, 10.37], [8.61, 8.42, 8.93], [5.62, 9.01, 6.64], [9.21, 5.83, 2.39], [10.26, 3.36, 0.92]], "Sn": [[8.22, 0.75, 4.14], [3.4, 4.7, 6.78], [5.72, 2.69, 4.98], [4.17, 8.21, 7.7], [4.4, 1.25, 8.37], [10.43, 0.28, 6.94], [9.12, 6.71, 7.67], [1.37, 6.74, 9.64], [7.2, 9.4, 7.77], [2.13, 9.97, 9.84], [2.83, 4.06, 3.71], [9.07, 4.34, 10.25], [0.37, 2.63, 4.86], [10.51, 6.12, 3.97], [5.66, 3.99, 1.3], [2.59, 1.86, 1.33]], "Zn": [[10.65, 9.47, 1.69], [5.32, 9.32, 10.61], [10.02, 1.44, 1.3], [6.12, 5.88, 6.12], [5.79, 6.72, 3.02], [3.74, 6.94, 1.11]]}}, "density": {"method": "The volume that VASP's r²SCAN+rVV10 gave after the learned potential's quench.", "known_error": "It was 4% from the measured density (root mean square) in 45 oxide glasses and dense films.", "g_per_cm3": 5.82}, "thermal_conductivity": {"method": "Calculated by the harmonic theory of Allen and Feldman, in r²SCAN+rVV10 without spin, by our plane-wave PAW DFT code. That relaxed the cell's atoms again at its volume, to 0.003 eV/Å, and found its force constants by perturbation theory, at 500 eV and Γ. They were interpolated to 4×4×4 wavevectors, with the long-ranged forces of the Born charges. A mode's diffusivity sums its couplings to the others by the heat flux, and we gave that sum's delta function a Gaussian's standard deviation of 1.2 meV, which is four spacings of the lower half of the modes. The modes have Bose–Einstein statistics, and the structure is frozen at every temperature. Anharmonicity, the long free paths of sound waves, any electrons' heat and a film's interfaces are left out.", "known_error": "It usually reads low, and it failed its check on films. For about 55 bulk oxide glasses at room temperature, it gave a median 0.8 of the measured value, and 0.65 to 1.1 for eight in ten. About a quarter of those were measured as diffusivities, which we multiplied by our own heat capacities. For 19 oxide and nitride films the median was 0.8 too, but that range was 0.5 to 1.6, and it predicted the changes between one laboratory's films no better than assuming none. In–Zn and In–Ga–Zn oxides read 0.45 to 0.75, and no oxide of Hf or Zr could be checked. Other temperatures are nearly unchecked, and the cold values can be much lower still, as Si₃N₄'s was at 100 K.", "at_300_k_w_per_m_k": 0.827, "along_x_y_and_z_at_300_k_w_per_m_k": [0.827, 0.809, 0.845], "by_temperature_w_per_m_k": {"100 K": 0.417, "150 K": 0.574, "200 K": 0.688, "250 K": 0.769, "300 K": 0.827, "400 K": 0.899, "500 K": 0.939, "600 K": 0.963}}, "dielectric_response": {"method": "Perturbation theory in r²SCAN+rVV10 by our DFT code, on a shifted 2×2×2 mesh, with the ions' part from the harmonic modes at Γ. One soft mode can dominate that part in a cell.", "known_error": "These weren't themselves checked against measurements. In 356 oxide cells both constants were a median 2% above those of a method in VASP, whose static constant erred by about 25% against measured oxides. That one was 1.6 to 1.8 times too high for five of nine films with much La or Zr, and only 0.4 to 0.6 of the four highest measured constants, those of Nb₂O₅, SrTa₂O₆, LaLuO₃ and a bismuth borate.", "electronic_dielectric_constant": 3.98, "static_dielectric_constant": 13.4, "mean_born_charges_e": {"Al": 2.9, "In": 3.24, "O": -2.04, "Sn": 4.06, "Zn": 2.16}}, "run_times": ["r²SCAN+rVV10 relaxation, perturbation theory with a field and Allen–Feldman sums in our DFT code (100 atoms): 477 s on 16 vCPUs (AMD EPYC)."]}